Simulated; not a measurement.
{"formula": "La3Ni2Ga", "space_group": "P2_1/c", "property": "orbital make-up of the electronic states", "method": {"name": "r²SCAN, with Löwdin's projections of the states", "program": "our DFT code", "known_error": "In our tests on 61 crystals, our DFT code and VASP agreed within 0.05 eV on a centre and 1 point on a share nine times in ten, but another choice of orbitals often changes a share by 10 to 60% of itself, and typically moves a centre by 0.1 eV, or by 0.3 for an early metal's d and 0.7 for a metal's p."}, "notes": ["Our DFT code projects the states on free atoms' orbitals, made orthogonal by Löwdin's method, and our own script averages over energy, so counts and shares are approximate.", "A shell's centre is the mean energy of the middle 80% of its filled states, over all its element's atoms, and its marks are the means around their 10% and 90% points. Its count includes its share of the bonds, so a formally empty shell has one too.", "Energies are from the Fermi level, and states are counted down to −12 eV, or −17 for La 5d, Ga 4s and Ga 4p. A shell may have gaps between its marks, so its centre is a mean and needn't be a level. Weight in a distant band can pull a mark far out, and the centre too.", "Densities of states are of both spins, and are converged to about 5%, except beside narrow peaks and in dips. Those at the Fermi level are averaged over about 0.1 eV, so beside a steep edge they take in its tail.", "The rest of the states lies in shells that aren't named, such as most elements' outer s, or in no orbital, as between the atoms. Most metals' empty p shells aren't projected on, so their neighbours' counts and shares take in part of that weight.", "The d shell of La is wide enough to take in part of the neighbours' states, so its weight in the filled states and at the Fermi level can be too high.", "The f shell of La is empty in the free atom, so its count is mixed in from other states, and its weight in the filled states and at the Fermi level depends much on the projection."], "values": {"filled_shells": {"La 5d": {"electrons_per_atom": 2.3, "centre_eV": -1.74, "lower_mark_eV": -4.2, "upper_mark_eV": -0.2}, "La 4f": {"electrons_per_atom": 0.2, "centre_eV": -1.45, "lower_mark_eV": -2.9, "upper_mark_eV": -0.2}, "Ni 3d": {"electrons_per_atom": 8.8, "centre_eV": -2.06, "lower_mark_eV": -2.7, "upper_mark_eV": -1.2}, "Ga 4s": {"electrons_per_atom": 1.2, "centre_eV": -6.35, "lower_mark_eV": -6.7, "upper_mark_eV": -3.7}, "Ga 4p": {"electrons_per_atom": 2.3, "centre_eV": -1.72, "lower_mark_eV": -3.6, "upper_mark_eV": -0.2}}, "states_at_the_fermi_level_per_eV_per_atom": 0.95, "mean_states_per_eV_per_atom_in_ranges_from_the_fermi_level": {"−1.5 to 0 eV": 0.86, "−0.3 to 0 eV": 1.07, "0 to 0.3 eV": 0.99, "0 to 1.5 eV": 1.03}, "shares_at_the_fermi_level_percent": {"La 5d": 54, "Ni 3d": 16, "Ga 4p": 13, "La 4f": 5, "Ga 4s": 1, "the rest": 11}, "states_at_the_fermi_level_per_eV_per_atom_of_its_element": {"La 5d": 1.02, "La 4f": 0.1, "Ni 3d": 0.46, "Ga 4s": 0.032, "Ga 4p": 0.73}}, "structure": {"cell": {"a": 6.269, "b": 11.386, "c": 9.099, "beta": 112.76}, "sites": [["La", "4e", 0.1763, 0.2325, 0.3398], ["La", "4e", 0.2157, 0.5898, 0.9748], ["La", "4e", 0.3102, 0.5486, 0.5956], ["Ni", "4e", 0.1738, 0.5135, 0.2762], ["Ni", "4e", 0.3421, 0.132, 0.6346], ["Ga", "4e", 0.3997, 0.702, 0.3171]], "relaxed_in": "r²SCAN", "starting_structure": "a calculated one from the Alexandria database"}, "ground_state": {"method": "r²SCAN", "program": "our DFT code", "energy_above_hull_meV_per_atom": 45, "magnetic_order": "none"}, "notes_on_the_results": {"notes": ["Within 1.5 eV of the Fermi level the density of states, per eV and atom and averaged over about 0.1 eV, is highest (1.33) at the lower end of that range. Within 1.5 eV of the Fermi level it is lowest (0.58) at −1.15 eV."]}, "run_times": {"this_property": ["Our DFT code, r²SCAN single point with density of states (24 atoms, 90 k-points, 528-point k-mesh for the density of states): 7.0 min on 16 vCPUs (Intel Xeon)."]}}